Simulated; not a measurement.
{"formula": "Cu2TiS3", "space_group": "C2/m", "property": "surface energy and band edges", "of": {"face": "(1 0 0)", "termination": "Cu, with S at 0.78 Å beneath it as cut"}, "method": {"name": "r²SCAN on a slab, with HSE06 for the band edges that are marked so", "program": "dft", "known_error": "In our tests on ten faces, ionisation energies were on average 0.4 eV off in HSE06 and 0.8 in r²SCAN, and up to 1.1 and 1.7 too low (MgO), and seven faces' affinities 0.3 and 0.4 eV off on average, and up to 0.9 and 1.2; the surface energy is untested."}, "notes": ["The cut breaks 8.7 Cu–S (2.32 Å) bonds per nm², besides 4.3 Cu–Cu (2.56 Å) contacts, for the two new faces together.", "The slab is bare and stoichiometric. A learned potential (PET-OMat) chose its cut and starting positions, from which r²SCAN relaxed it, with its middle held. A reconstruction may have been missed.", "The remaining notes are on the crystal's structure and ground state.", "r²SCAN puts Cu's and Ag's filled d levels too high, so such a compound's gap is typically 0.6 to 1.1 eV too narrow, and can close."], "structure": {"cell": {"a": 17.871, "b": 3.605, "c": 6.39, "beta": 93.38}, "sites": [["Cu", "4i", 0.0383, 0, 0.1761], ["Cu", "4i", 0.2952, 0, 0.5455], ["Ti", "4i", 0.3513, 0, 0.946], ["S", "4i", 0.0917, 0, 0.8541], ["S", "4i", 0.2424, 0, 0.2132], ["S", "4i", 0.4179, 0, 0.6464]], "relaxed_in": "r²SCAN", "starting_structure": "a calculated one from the Alexandria database", "slab": {"atoms": 36, "thickness_A": 26.8, "surface_cell": {"a": 3.6, "b": 6.39, "gamma": 90.0}}}, "values": {"surface_energy_J_per_m2": 0.44, "ionisation_energy_eV": 4.85, "electron_affinity_eV": 4.44, "ionisation_energy_hse06_eV": 5.26, "electron_affinity_hse06_eV": 4.23, "gap_at_face_eV": 0.41, "tensile_surface_stress_averaged_over_directions_N_per_m": -0.4, "outer_atoms_move_out_from_slab_middle_A": {"Cu": -0.29}}, "ground_state": {"method": "r²SCAN", "program": "dft", "energy_above_hull_meV_per_atom": 20, "magnetic_order": "none"}, "run_times": {"this_property": ["The learned potential PET-OMat, first guess at the structure, which DFT may not use (12 atoms): 10 s on 4 vCPUs (Intel Xeon).", "The learned potential PET-OMat, screening and relaxations of candidate slabs, 3 runs (at most 128 atoms): from 53 s (1 face) to 5.2 min (14 faces) on 16 vCPUs (AMD EPYC), summing to 7.1 min.", "r²SCAN relaxation in a fixed cell, 6 runs (cell with vacuum): from 18 s (24 atoms, 21 k-points, 4 steps) to 45 s (60 atoms, 14 k-points, 5 steps) on 16 vCPUs (AMD EPYC), summing to 2.8 min.", "r²SCAN single point, 7 runs (cell with vacuum): from 12 s (24 atoms, 24 k-points) to 44 s (60 atoms, 16 k-points) on 16 vCPUs (AMD EPYC), summing to 2.6 min.", "r²SCAN single point, 5 runs: from 22 s (24 atoms, 15 k-points, cell with vacuum) to 30 s (12 atoms, 168 k-points) on 4 vCPUs (AMD EPYC), summing to 2.2 min.", "r²SCAN single point with band energies, 3 runs (cell with vacuum): from 39 s (36 atoms, 40 k-points, bands at 26 k-points) to 85 s (60 atoms, 16 k-points, bands at 24 k-points) on 16 vCPUs (AMD EPYC), summing to 2.9 min.", "r²SCAN single point with band energies, 2 runs (12 atoms, bands at 1 k-point): 14 s (100 k-points) and 17 s (135 k-points) on 4 vCPUs (AMD EPYC).", "HSE06 single point with band energies (12 atoms, 100 k-points, bands at 5 k-points): 24 s on 16 vCPUs (AMD EPYC).", "HSE06 single point, 3 runs (cell with vacuum): from 42 s (24 atoms, 15 k-points) to 2.1 min (36 atoms, 10 k-points) on 16 vCPUs (AMD EPYC), summing to 3.6 min.", "Together these used 5.4 vCPU-hours.", "These runs were for 3 cuts of its faces together."]}}